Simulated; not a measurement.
{"formula": "ScCoGe", "space_group": "Pnma", "property": "magnetic ground state among collinear orders", "method": {"name": "r²SCAN", "program": "dft", "known_error": "On metals of V to Ni other than oxides and halides in our tests, it told rightly whether a magnet has a net moment or is an antiferromagnet in 82 of 96, made strong magnets' net moments 14% too large on average, and gave moments to 13 of 22 that have no magnetic order."}, "notes": ["The moments are spins alone, and a site's is that within a sphere whose radius is about 0.4 of its atom's shortest bond.", "r²SCAN can give a metal moments that are too large, or that the real one lacks, and can choose the wrong order."], "caution": "Some of these results are doubtful; see the notes after them.", "values": {"magnetic_order": "antiferromagnetic", "kind_of_order_is_decided_in_this_method": true, "net_moment_μB_per_formula_unit": 0.0, "site_moments_μB": {"Co": [0.98, -0.98]}, "list_of_orders": [{"order": "the ground state's order (spins opposed in half of the Co–Co pairs at 2.93 Å, all at 4.18 Å, half at 4.22 Å, all at 5.38 Å and none at 6.94 Å)", "energy_meV_per_magnetic_atom": -29}, {"order": "spins opposed in half of the Co–Co pairs at 2.93 Å, all at 4.18 Å, half at 4.22 Å, none at 5.38 Å and all at 6.94 Å", "energy_meV_per_magnetic_atom": -26}, {"order": "spins opposed in half of the Co–Co pairs at 2.93 Å, none at 4.18 Å, half at 4.22 Å, all at 5.38 Å and all at 6.94 Å", "energy_meV_per_magnetic_atom": -21}, {"order": "spins opposed in half of the Co–Co pairs at 2.93 Å, half at 4.18 Å, half at 4.22 Å, half at 5.38 Å and all at 6.94 Å", "energy_meV_per_magnetic_atom": -21}, {"order": "spins opposed in all of the Co–Co pairs at 2.93 Å, none at 4.18 Å, all at 4.22 Å, none at 5.38 Å and none at 6.94 Å (0.5 μB on Co)", "energy_meV_per_magnetic_atom": -4.1}, {"order": "parallel spins (0.1 μB on Co)", "energy_meV_per_magnetic_atom": 0}]}, "structure": {"cell": {"a": 6.534, "b": 4.069, "c": 6.953}, "sites": [["Sc", "4c", 0.0095, 0.25, 0.2036], ["Co", "4c", 0.3468, 0.25, 0.94], ["Ge", "4c", 0.2134, 0.25, 0.608]], "relaxed_in": "r²SCAN", "starting_structure": "a calculated one from the Materials Project"}, "ground_state": {"method": "r²SCAN", "program": "dft", "energy_above_hull_meV_per_atom": 0}, "notes_on_the_results": {"notes": ["By their coarse meshes of k-points, the list's energies can be several meV off.", "Learned potentials relaxed some other structures of this formula and put them higher, and DFT didn't calculate them, so one may still be lower.", "Spins are opposed in half of the Co–Co pairs at 2.97 Å and in all at 4.07 Å. The spins form alternating (210) layers, 2.5 Å apart.", "This is the lowest state found from 15 collinear starts. The list's distances and energies, per Co, are from rougher runs with fewer k-points, on the structure relaxed from parallel spins. With the two compared states relaxed and with the full k-points, this state lies 38 meV per Co below parallel spins. The list leaves out further states, from −21 up.", "In its magnetic order, a distortion strains the crystal by up to 0.3% and shifts atoms by up to 0.01 Å, which is averaged out in the structure that is given."]}}